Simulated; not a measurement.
{"formula": "FeAs", "space_group": "P6_3/mmc", "property": "Bader charges", "method": {"name": "r²SCAN, with Bader's analysis of the density", "program": "our DFT code", "known_error": "In our tests on over 100 crystals, our DFT code's and VASP's mean charges of an element differed by 0.01 e in the median, and by about 0.3 e at most, in perchlorates, where our DFT code's match a calculation with all the electrons."}, "notes": ["A Bader charge is not an oxidation state: in a salt it's usually smaller, and in an alloy it also counts how the atoms share the space.", "Our own script averages the atoms' charges, and gives any maximum of the density on a bond between two like atoms of a non-metal or metalloid to those atoms.", "Electrons between the atoms, as in an electride, count as an atom's unless the density has a maximum there.", "The remaining notes are on the crystal's structure and ground state.", "r²SCAN puts the magnetic metals Cr, Fe and Co too low in energy beside many of their compounds, so one that has been made can seem unstable, most of all where that element is among its competing phases.", "r²SCAN can give a metal moments that are too large, or that the real one lacks, and can choose the wrong order."], "caution": "The crystal's structure or ground state is in some doubt; see the notes after the results.", "structure": {"cell": {"a": 3.715, "c": 5.043}, "sites": [["Fe", "2a", 0, 0, 0], ["As", "2c", "1/3", "2/3", 0.25]], "relaxed_in": "r²SCAN", "starting_structure": "a calculated one from the Open Quantum Materials Database"}, "values": {"mean_charges_e": {"Fe": 0.51, "As": -0.51}, "mean_basin_volumes_Å3": {"Fe": 10.9, "As": 19.2}}, "ground_state": {"method": "r²SCAN", "program": "our DFT code", "energy_above_hull_meV_per_atom": 48, "magnetic_order": "antiferromagnetic"}, "notes_on_the_results": {"notes": ["The remaining notes are on the crystal's structure and ground state.", "Another structure of this formula, a measured one (COD 9007667) in space group Pnma, lies 48 meV per atom below the crystal.", "In its magnetic order, a distortion strains the crystal by up to 1.7% and shifts atoms by up to 0.05 Å, which is averaged out in the structure that is given."]}, "run_times": {"this_property": ["Our DFT code, r²SCAN single point with Bader charges (16 atoms, 1,300 k-points, spin-polarised): 1.8 min on 16 vCPUs (AMD EPYC)."]}}